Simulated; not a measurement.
{"formula": "Ba3Sr2As3", "space_group": "P6_3/mcm", "property": "electric field gradients and quadrupole couplings", "method": {"name": "r²SCAN+rVV10", "program": "dft", "known_error": "In our tests on 74 crystals, none a known magnet or with a U, 83 quadrupole couplings lay typically 10% from the measured ones, but small ones can be far off, and in four salts with nearly degenerate d orbitals Fe's Mössbauer splittings were mostly 1.6 to 3 times too large."}, "notes": ["The gradients are for atoms at rest. Vzz is the tensor's principal value of largest size. A coupling is the size of eQVzz/h, for the isotope's tabulated quadrupole moment Q (Stone, IAEA, INDC(NDS)-0833, 2021).", "The gradients are those of the magnetic state, whose order, uneven filling of the orbitals or slight distortion can give a site a gradient or an asymmetry that the structure's symmetry forbids. Where it makes a site's atoms differ, the largest is given. An NQR line leaves out the hyperfine field of that order, which would split it.", "The remaining notes are on the crystal's structure and ground state.", "r²SCAN+rVV10 can choose the wrong magnetic order, or give one to a crystal that really has none."], "caution": "The crystal's structure or ground state is in some doubt; see the notes after the results.", "values": {"sites": {"Ba": {"Vzz_1e21_V_per_m2": -10.5, "asymmetry": 0.56, "isotope": "137Ba", "quadrupole_coupling_size_MHz": 60.0, "highest_NQR_line_MHz": 31.6}, "Sr": {"Vzz_1e21_V_per_m2": 0.81, "asymmetry": 0.0, "isotope": "87Sr", "quadrupole_coupling_size_MHz": 5.96, "highest_NQR_line_MHz": 0.994}, "As": {"Vzz_1e21_V_per_m2": -7.33, "asymmetry": 0.37, "Vzz_axis": "at right angles to c (towards a neighbouring Ba)", "isotope": "75As", "quadrupole_coupling_size_MHz": 55.2, "highest_NQR_line_MHz": 28.2}}}, "structure": {"cell": {"a": 9.305, "c": 7.336}, "sites": [["Ba", "6g", 0.2563, 0, 0.25], ["Sr", "4d", "1/3", "2/3", 0], ["As", "6g", 0.605, 0, 0.25]], "relaxed_in": "r²SCAN+rVV10", "starting_structure": "a calculated one, made by putting other elements into a structure from the Materials Project or the Crystallography Open Database and relaxing it with the learned potential PET-OMat"}, "ground_state": {"method": "r²SCAN+rVV10", "program": "dft", "energy_above_hull_meV_per_atom": 18, "magnetic_order": "ferromagnetic", "kind_of_order_is_decided_in_this_method": false}, "notes_on_the_results": {"notes": ["By Löwdin's projections, As's p orbital along the axis of Vzz holds 1.35 electrons, and the two across it 1.32 each on average. These counts move charge from anions to cations, so they compare only between sites with like neighbours, and to about 0.03 electron. In our tests an imbalance of under 0.2 electron followed the gradient poorly.", "The remaining notes are on the crystal's structure and ground state.", "The magnetic order is undecided, since a rougher run with opposed spins, which are slight within the atomic spheres, ended near or below parallel spins and wasn't followed up.", "In r²SCAN+rVV10, a gap as narrow as this crystal's is often half the real one, or less."]}, "run_times": {"this_property": ["r²SCAN+rVV10 single point with electric field gradients (16 atoms, 80 k-points, spin-polarised): 27 s on 16 vCPUs (AMD EPYC).", "r²SCAN+rVV10 single point (16 atoms, 80 k-points, spin-polarised): 32 s on 16 vCPUs (AMD EPYC).", "Together these used 16 vCPU-minutes."]}}